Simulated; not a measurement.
{"formula": "WMoCr2", "space_group": "Fm-3m", "property": "plasma frequency and Fermi velocity", "method": {"name": "r²SCAN", "program": "The DFT code and BoltzTraP2 26.3.1", "known_error": "In our tests on 28 metals, its plasma frequencies missed the measured ones by 13% in the median and were mostly too high, most of all in the magnets Fe and FeSn, at 1.7 and 2.6 times the measured."}, "notes": ["BoltzTraP2 interpolated the bands from 15180 irreducible k-points. The sums over the Fermi surface are at 300 K, without spin–orbit coupling. The plasma frequency is Drude's, unscreened. All electrons are taken to have one mean free path λ, which isn't calculated. Correlations that make electrons heavier are left out.", "These are the figures of the magnetic order that is given, and can change much with that order.", "The remaining notes are on the crystal's structure and ground state.", "r²SCAN puts the magnetic metals Cr, Fe and Co too low in energy beside many of their compounds, so one that has been made can seem unstable, most of all where that element is among its competing phases."], "caution": "The crystal's structure or ground state is in some doubt; see the notes after the results.", "structure": {"cell": {"a": 6.02}, "sites": [["W", "4a", 0, 0, 0], ["Mo", "4b", 0.5, 0.5, 0.5], ["Cr", "8c", 0.25, 0.25, 0.25]], "relaxed_in": "r²SCAN", "starting_structure": "a calculated one from the Alexandria database"}, "values": {"plasma_frequency_eV": 5.78, "rms_fermi_velocity_1e5_m_per_s": 6.2, "resistivity_times_mean_free_path_1e-16_ohm_m2": 9.66, "spin_polarisation_of_current_percent": -23}, "ground_state": {"method": "r²SCAN", "program": "dft", "energy_above_hull_meV_per_atom": 169, "magnetic_order": "ferrimagnetic", "kind_of_order_is_decided_in_this_method": false}, "notes_on_the_results": {"notes": ["The mean plasma frequency is 3.59 eV for the majority spin and 4.53 eV for the minority spin, which add in squares. In these sums the two spins have 0.19 and 0.26 states per eV and atom, with root-mean-square velocities of 5.97 and 6.36 × 10⁵ m/s. With one relaxation time, the current's spin polarisation is 23%, in favour of the minority spin.", "The remaining notes are on the crystal's structure and ground state.", "DFT often gives a metal weak moments that the real one lacks, so this one's may not be real."]}, "run_times": {"this_property": ["r²SCAN single point with band energies, 9 runs (4 atoms, 16×16×16 k-mesh, spin-polarised): from 10 s to 30 s (both of those: bands at 320 k-points) on 4 vCPUs, summing to 3.1 min.", "r²SCAN single point with band energies, 21 runs (4 atoms, 16×16×16 k-mesh, spin-polarised): from 11 s (bands at 816 k-points) to 31 s (bands at 1,091 k-points) on 16 vCPUs (Intel Xeon), summing to 5.6 min.", "BoltzTraP2, band interpolation and Boltzmann transport, 5 runs (4 atoms): from 19 s (10 bands, 56 irreducible k-points) to 82 s (12 bands, 2,024 irreducible k-points) on 4 vCPUs (Intel Xeon), summing to 3.0 min.", "BoltzTraP2, band interpolation and Boltzmann transport, 2 runs (4 atoms, 12 bands): 5.5 min (5,456 irreducible k-points) and 51 min (15,180 irreducible k-points) on 32 vCPUs.", "Together these used 32 vCPU-hours."]}}